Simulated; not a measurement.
{"formula": "UAl2Si", "space_group": "P4/mmm", "property": "optical response and colour of a metal", "method": {"name": "r²SCAN", "program": "dft", "known_error": "In our tests on 21 metals, its reflectance near 633 nm missed the measured one by 4 percentage points in the median, but by 19 to 28 in copper, TiN and AuAl₂, and in an earlier test by 38 in VN."}, "notes": ["The spectrum is that of independent particles, without local fields or spin–orbit coupling. The free electrons' damping isn't calculated, but taken as 0.1 eV. The transitions between bands are smeared by 0.1 eV, and their lifetimes, which would smooth peaks and dips, are left out.", "A reflectance is a flat surface's at normal incidence, and the colour is that of its mirror reflection in daylight. They and ε are means over polarisations. The film is free-standing and has that mean ε, and the sunlight is AM1.5G. The sphere is far smaller than the wavelength, and a value for a range is a mean over photon energy. The dip is the lowest clear local minimum from 390 to 750 nm, and its place is only rough.", "These are the figures of the magnetic order that is given, and can change much with that order. The plasma energy and colour can be far off if the moments are false. Correlation, which makes the electrons of a narrow f band heavier, is left out, so the real plasma energies are probably lower. r²SCAN misplaces the f levels of uranium, so the transitions from or to them are unreliable.", "The lowest plasmon is taken as the first energy at which ε₁ rises through zero with an ε₂ under 2, or under 5 if that zero is sharp. The strongest peak of energy loss can lie far higher. Over 8 eV ε₁ often grazes zero, so the plasmon can be many eV wide, and another zero could have counted. Its energy hasn't been tested against measurement.", "The remaining notes are on the crystal's structure and ground state.", "A partly filled 5f shell has several states in r²SCAN, and a calculation can end in one that is up to 0.1 eV per atom above the lowest, with another gap and another ranking of the magnetic orders. In our tests, r²SCAN's volumes for metals with moments on uranium ran from 4% too small to 7% too large.", "DFT can miss strong correlation in the 5f bands of uranium, so the real states at the Fermi level may be quite different.", "r²SCAN can give a metal moments that are too large, or that the real one lacks, and can choose the wrong order."], "caution": "The crystal's structure or ground state is in some doubt; see the notes after the results.", "values": {"unscreened_plasma_energy_of_free_electrons_eV": 4.94, "least_unscreened_plasma_energy_over_polarisations_eV": 4.48, "polarisation_of_plasmon_and_onset": "across c", "lowest_plasmon_eV": 16.64, "interband_onset_eV": null, "reflectance_percent": {"450 nm": 53, "550 nm": 58, "633 nm": 57, "650 nm": 59}, "permittivity_at_633_nm": {"ε1": -3.2, "ε2": 21}, "dip_in_reflectance": {"wavelength_nm": 420, "reflectance_percent": 50}, "interband_ε2": {"0.5 eV": 42, "0.75 eV": 36, "1 eV": 41, "1.25 eV": 36, "1.5 eV": 27, "2 eV": 21, "3 eV": 16, "5 eV": 9.4}, "plasmonic_quality_−ε1/ε2_at_633_nm": 0.15, "colour_CIELAB": {"L*": 80, "a*": -1, "b*": 4, "C*": 4}, "sunlight_absorbed_by_an_opaque_piece_percent": 38, "daylight_through_a_10_nm_film_percent": 21, "width_of_hyperbolic_range_eV": 0.0, "absorption_of_a_small_sphere_in_water_um2_per_um3": {"400 to 700 nm": 14, "700 to 1350 nm": 4.6}, "mean_interband_ε2_from_800_to_2500_nm": 36}, "structure": {"cell": {"a": 4.121, "c": 4.304}, "sites": [["U", "1a", 0, 0, 0], ["Al", "2e", 0, 0.5, 0.5], ["Si", "1c", 0.5, 0.5, 0]], "relaxed_in": "r²SCAN", "starting_structure": "a calculated one from the Alexandria database"}, "ground_state": {"method": "r²SCAN", "program": "dft", "energy_above_hull_meV_per_atom": 0, "magnetic_order": "antiferromagnetic"}, "notes_on_the_results": {"notes": ["The free electrons' plasma energy is 4.94 eV (5.2 across c and 4.5 along c). The plasmon is given for light polarised across c, where the crystal conducts best. That polarisation's ε₁ first rises through zero at 5.13 eV, but with an ε₂ of 8.6 that is too damped to count as a plasmon. The lowest zero that is sharp, or has little loss, is the plasmon at 16.64 eV.", "For light polarised across c, the ε₂ of the transitions between bands is already over 1 at 0.3 eV, the lowest energy that is looked at, so no onset is given. A clear window, in which it stays under 1 just above the plasmon, is looked for only where the plasmon lies under 5 eV.", "At 633 nm, depending on the polarisation, it reflects 55% across c and 62% along c, a contrast of 7 points.", "The absorption of a small sphere of it in water has no strong, clear peak between 0.5 and 5 eV, but rises to 53 μm² per μm³ by 5 eV. The sphere's plasmon needs ε₁ near −3.5 and a small ε₂.", "From 0.77 eV to 1.28 eV, ε₁ is negative for one polarisation and positive for another, and that is the widest of several such stretches. But to count as hyperbolic it has to be larger in size than ε₂ in both, and no such range is 0.05 eV wide. Within that stretch it comes nearest at 0.92 eV, where ε is −17 + 43i across c and 9.8 + 43i along c.", "The remaining notes are on the crystal's structure and ground state.", "The ground state's moments on uranium are the spins alone, without the orbital moments that spin–orbit coupling brings. The real moments on uranium, and their order, may be quite different, and in many such metals they vanish."]}, "run_times": {"this_property": ["r²SCAN single point with independent-particle optics (8 atoms, 600 k-points, 68 empty bands, k·p interpolation between the k-points, spin-polarised): 8.2 min on 4 vCPUs (AMD EPYC)."]}}